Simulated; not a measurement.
{"formula": "ScRhIr2B2", "space_group": "Cmmm", "property": "orbital make-up of the electronic states", "method": {"name": "r²SCAN, with Löwdin's projections of the states", "program": "our DFT code", "known_error": "In our tests on 61 crystals, our DFT code and VASP agreed within 0.05 eV on a centre and 1 point on a share nine times in ten, but another choice of orbitals often changes a share by 10 to 60% of itself, and typically moves a centre by 0.1 eV, or by 0.3 for an early metal's d and 0.7 for a metal's p."}, "notes": ["Our DFT code projects the states on free atoms' orbitals, made orthogonal by Löwdin's method, and our own script averages over energy, so counts and shares are approximate.", "A shell's centre is the mean energy of the middle 80% of its filled states, over all its element's atoms, and its marks are the means around their 10% and 90% points. Its count includes its share of the bonds, so a formally empty shell has one too.", "Energies are from the Fermi level, and states are counted down to −12 eV, or −17 for Sc 3d and B 2p. A shell may have gaps between its marks, so its centre is a mean and needn't be a level. Weight in a distant band can pull a mark far out, and the centre too.", "Densities of states are of both spins, and are converged to about 5%, except beside narrow peaks and in dips. Those at the Fermi level are averaged over about 0.1 eV, so beside a steep edge they take in its tail.", "The rest of the states lies in shells that aren't named, such as most elements' outer s, or in no orbital, as between the atoms. Most metals' empty p shells aren't projected on, so their neighbours' counts and shares take in part of that weight.", "The d shell of Sc is wide enough to take in part of the neighbours' states, so its weight in the filled states and at the Fermi level can be too high.", "These states are calculated without spin–orbit coupling, which would split Ir 5d.", "The remaining notes are on the crystal's structure and ground state.", "r²SCAN can give a metal moments that are too large, or that the real one lacks, and can choose the wrong order."], "caution": "The crystal's structure or ground state is in some doubt; see the notes after the results.", "values": {"filled_shells": {"Sc 3d": {"electrons_per_atom": 1.8, "centre_eV": -2.36, "lower_mark_eV": -5.8, "upper_mark_eV": -0.3}, "Rh 4d": {"electrons_per_atom": 8.2, "centre_eV": -3.71, "lower_mark_eV": -6.9, "upper_mark_eV": -1.6}, "Ir 5d": {"electrons_per_atom": 7.8, "centre_eV": -4.12, "lower_mark_eV": -7.5, "upper_mark_eV": -1.7}, "B 2p": {"electrons_per_atom": 2.5, "centre_eV": -5.41, "lower_mark_eV": -8.2, "upper_mark_eV": -1.9}}, "states_at_the_fermi_level_per_eV_per_atom": 0.24, "mean_states_per_eV_per_atom_in_ranges_from_the_fermi_level": {"−1.5 to 0 eV": 0.32, "−0.3 to 0 eV": 0.26, "0 to 0.3 eV": 0.22, "0 to 1.5 eV": 0.52}, "shares_at_the_fermi_level_percent": {"Sc 3d": 28, "Rh 4d": 28, "Ir 5d": 19, "B 2p": 14, "the rest": 11}, "states_at_the_fermi_level_per_eV_per_atom_of_its_element": {"Sc 3d": 0.4, "Rh 4d": 0.39, "Ir 5d": 0.13, "B 2p": 0.1}}, "structure": {"cell": {"a": 5.528, "b": 9.498, "c": 2.912}, "sites": [["Sc", "2a", 0, 0, 0], ["Rh", "2c", 0.5, 0, 0.5], ["Ir", "4f", 0.25, 0.25, 0.5], ["B", "4i", 0, 0.3341, 0]], "relaxed_in": "r²SCAN", "starting_structure": "a calculated one, made by putting other elements into a structure from the Materials Project or the Crystallography Open Database and relaxing it with the learned potential PET-OMat"}, "ground_state": {"method": "r²SCAN", "program": "our DFT code", "energy_above_hull_meV_per_atom": 63, "magnetic_order": "antiferromagnetic", "kind_of_order_is_decided_in_this_method": false}, "notes_on_the_results": {"notes": ["Within 1.5 eV of the Fermi level the density of states, per eV and atom and averaged over about 0.1 eV, is highest (0.75) at the upper end of that range. Within 1.5 eV of the Fermi level it is lowest (0.22) at +0.15 eV.", "The remaining notes are on the crystal's structure and ground state.", "The magnetic order is undecided, since the lowest states are too close to rank with confidence."]}, "run_times": {"this_property": ["Our DFT code, r²SCAN single point with density of states (12 atoms, 336 k-points, 1,848-point k-mesh for the density of states, spin-polarised): 66 s on 16 vCPUs (AMD EPYC)."]}}